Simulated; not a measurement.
{"property": "binding energies and charge levels of a defect pair", "host": "α-Al₂O₃", "formula": "Al2O3", "space_group": "R-3c", "defect": "Hf on a site of Al next to Zr on a site of Al", "symbol": "Hf_Al–Zr_Al", "method": "The defects' values and the gaps are calculated by DFT, and not measured. The main ones are the hybrid HSE06's, with PBE0's and r²SCAN's beside them where those were obtained. The program is the DFT code, a plane-wave PAW code, at 420 eV, with one mean-value k-point in each supercell. In every functional the cell is held at r²SCAN's lattice, and the host's sites and the distances between them are r²SCAN's. At each charge r²SCAN relaxed many starts in the small cell (sites, bonds made or broken, spins and random moves), and the best of those in the main cell. HSE06 then relaxed the best few at the charges that might be stable, with further starts where a carrier might settle on one atom. PBE0, whose gap is wider, relaxed HSE06's lowest states again. Charged cells have Kumagai and Oba's correction (Phys. Rev. B 89, 195205), by our own code, with the static permittivity. Band edges are the perfect crystal's in the same functional, a hybrid's from a coarse mesh plus r²SCAN's change to a fine one, and they aren't shifted to the measured gap. As a check of the size, r²SCAN's lowest structures were relaxed again in the large cell. There is no spin–orbit coupling, dispersion term or vibrational energy. Each run's spin is collinear and fixed. Open shells with no net spin were tried only on dangling bonds in a covalent crystal, or where some moments had turned over by themselves. Holes on separate anions were mostly tried only with parallel spins, so their net spin is undecided.", "known_error": "Against 60 measured levels of pairs, most of them in Si and none a deep one in an oxide, this method's HSE06 missed by 0.09 eV on average and by at most 0.42, so close levels or spins may be in the wrong order, and 14 of the 60 came out metastable or at or beyond a band's edge. Against 18 measured binding energies HSE06 missed by 0.21 eV on average and by at most 0.74, nearly always binding too strongly. Other functionals' values weren't checked against measurements. Levels in wide-gap oxides and nitrides are probably less sure, since they move with the share of exact exchange. The large cell moved about 95% of r²SCAN's levels and bindings by 0.09 eV or less, though it tends to move a layered host's further. Searching 61 defects again, with three times the random moves, found a lower state in HSE06 for 5 of them, by 0.2 to 0.5 eV, and at 7 of 183 stable charges.", "definitions": "The two parts are nearest neighbours of their kinds of site, and an interstitial lies beside its partner or on an atom beside it. A binding energy is the separate parts' energy less the pair's, so it's positive where they attract. At a fixed charge the parts share it in the cheapest way that their counted states allow, which may leave a hole (h⁺) or an electron (e⁻) to the crystal. At a given Fermi level each has its own stable charge, and electrons come and go at that level. A neutral defect is the lowest of its neutral state and its charged ones with their carriers given to the crystal, at the band's edge or self-trapped. Each charge has the lowest sites, shape and spin that were found for it, so a level may join states on unlike sites. Levels are thermodynamic. Stable charges, structures and unlabelled values are HSE06's. A level at or just beyond an edge is of a localised state, and may lie inside the real gap, above all where HSE06's is too narrow. Another functional's values are for the same charges, from its own valence band, and may lie outside its own gap. They're left out where no such state was obtained in it, or its lowest isn't counted. A state isn't counted if a carrier has over 30% of its weight spread on the far half of the atoms, so shallow, hydrogen-like levels are missing, and such a donor or acceptor shows as charged across the gap. Nor is one in which the host breaks down at an extreme charge, by joining its anions with more holes than the parts bring or by further atoms leaving their sites, though most that have a milder charge's shape do count, as do most pairs with v_O at +2. Such states weren't searched in full. A state's energy is its cell's less the perfect cell's, with its electrons exchanged at the valence band's top and no reservoir for its atoms. Its nearest atoms are in Å from its middle. An atom's moment is the spin in its share of the cell, which can be a neighbour's dangling bond's. A small v is a vacancy.", "notes_with_values_in_HSE06_unless_they_name_another_method": ["Some of these results are doubtful; see the notes after them."], "band_gap_eV": {"HSE06": 8.11, "PBE0": 8.86, "r2SCAN": 7.14}, "binding_energies": {"at_fixed_charge": [{"reaction": "Hf_Al(+1) + Zr_Al(+1) → Hf_Al–Zr_Al(+2)", "binding_eV": {"HSE06": -0.34, "PBE0": -0.34, "r2SCAN": -0.31, "r2SCAN_in_the_large_cell": -0.27}}, {"reaction": "Hf_Al(+1) + Zr_Al(0) → Hf_Al–Zr_Al(+1)", "binding_eV": {"HSE06": 0.69, "PBE0": 0.68, "r2SCAN": 0.83, "r2SCAN_in_the_large_cell": 0.87}}, {"reaction": "Hf_Al(0) + Zr_Al(0) → Hf_Al–Zr_Al(0)", "binding_eV": {"HSE06": 1.63, "PBE0": 1.61, "r2SCAN": 1.72, "r2SCAN_in_the_large_cell": 1.76}}, {"reaction": "Hf_Al(0) + Zr_Al(-1) → Hf_Al–Zr_Al(-1)", "binding_eV": {"HSE06": 2.23, "PBE0": 2.21, "r2SCAN": 2.31, "r2SCAN_in_the_large_cell": 2.34}}, {"reaction": "Hf_Al(-1) + Zr_Al(-1) → Hf_Al–Zr_Al(-2)", "binding_eV": {"HSE06": 1.86, "PBE0": 1.85, "r2SCAN": 2.0, "r2SCAN_in_the_large_cell": 2.01}}, {"reaction": "Hf_Al(-2) + Zr_Al(-1) → Hf_Al–Zr_Al(-3)", "binding_eV": {"HSE06": 1.81, "PBE0": 1.82, "r2SCAN": 1.91, "r2SCAN_in_the_large_cell": 2.0}}], "by_fermi_level_in_HSE06": [{"fermi_level": "the valence band's top", "reaction": "Hf_Al(+1) + Zr_Al(+1) → Hf_Al–Zr_Al(+2)", "binding_eV": {"HSE06": -0.34}}, {"fermi_level": "mid-gap", "reaction": "Hf_Al(+1) + Zr_Al(+1) → Hf_Al–Zr_Al(+2)", "binding_eV": {"HSE06": -0.34}}, {"fermi_level": "the conduction band's bottom", "reaction": "Hf_Al(-2) + Zr_Al(-1) → Hf_Al–Zr_Al(-3)", "binding_eV": {"HSE06": 1.81}}], "between_neutral_defects_in_HSE06": {"binding_eV": {"HSE06": 1.63}, "with_their_carriers_in_the_crystal": []}, "further_apart_in_r2SCAN": {"charge": 2, "about": "Some pairings beyond nearest neighbours, on the nearest pair's kinds of site, each relaxed once at its spin, with no search. A negative energy means that it's bound more strongly.", "pairings": [{"sites_apart_Å": 3.85, "energy_above_the_nearest_pair_eV": {"r2SCAN": 0.17}}]}}, "stable_charges_in_HSE06": [2, 1, 0, -1, -2, -3], "charge_transition_levels": [{"transition": "(+2/+1)", "above_valence_band_eV": {"HSE06": 5.11, "PBE0": 5.51, "r2SCAN": 4.27, "r2SCAN_in_the_large_cell": 4.27}, "below_conduction_band_in_HSE06_eV": 3.0}, {"transition": "(+1/0)", "above_valence_band_eV": {"HSE06": 5.84, "PBE0": 6.24, "r2SCAN": 5.05, "r2SCAN_in_the_large_cell": 5.05}, "below_conduction_band_in_HSE06_eV": 2.27}, {"transition": "(0/-1)", "above_valence_band_eV": {"HSE06": 6.77, "PBE0": 7.16, "r2SCAN": 5.98, "r2SCAN_in_the_large_cell": 5.99}, "below_conduction_band_in_HSE06_eV": 1.34}, {"transition": "(-1/-2)", "above_valence_band_eV": {"HSE06": 7.8, "PBE0": 8.18, "r2SCAN": 7.04, "r2SCAN_in_the_large_cell": 7.05}, "below_conduction_band_in_HSE06_eV": 0.31}, {"transition": "(-2/-3)", "above_valence_band_eV": {"HSE06": 8.03, "PBE0": 8.39, "r2SCAN": 7.28, "r2SCAN_in_the_large_cell": 7.17}, "below_conduction_band_in_HSE06_eV": 0.08}], "parts_alone": {"Hf_Al": {"stable_charges_in_HSE06": [1, 0, -1, -2], "charge_transition_levels": [{"transition": "(+1/0)", "above_valence_band_eV": {"HSE06": 6.77, "PBE0": 7.17, "r2SCAN": 5.95, "r2SCAN_in_the_large_cell": 5.94}, "below_conduction_band_in_HSE06_eV": 1.33}, {"transition": "(0/-1)", "above_valence_band_eV": {"HSE06": 7.43, "PBE0": 7.82, "r2SCAN": 6.73, "r2SCAN_in_the_large_cell": 6.71}, "below_conduction_band_in_HSE06_eV": 0.67}, {"transition": "(-1/-2)", "above_valence_band_eV": {"HSE06": 7.98, "PBE0": 8.37, "r2SCAN": 7.19, "r2SCAN_in_the_large_cell": 7.16}, "below_conduction_band_in_HSE06_eV": 0.13}]}, "Zr_Al": {"stable_charges_in_HSE06": [1, 0, -1], "charge_transition_levels": [{"transition": "(+1/0)", "above_valence_band_eV": {"HSE06": 6.14, "PBE0": 6.52, "r2SCAN": 5.41, "r2SCAN_in_the_large_cell": 5.41}, "below_conduction_band_in_HSE06_eV": 1.97}, {"transition": "(0/-1)", "above_valence_band_eV": {"HSE06": 7.37, "PBE0": 7.77, "r2SCAN": 6.57, "r2SCAN_in_the_large_cell": 6.56}, "below_conduction_band_in_HSE06_eV": 0.73}]}}, "states": [{"method": "HSE06", "charge": 2, "stable_for_fermi_levels_eV": [0.0, 5.11], "net_spin_μB": 0, "structure": "One Zr lies on a 6-fold site of Al, with 6 O at 1.95 to 2.17 Å. One Hf lies on a 6-fold site of Al, with 6 O at 1.97 to 2.12 Å. Those two atoms are 3.61 Å apart.", "energy_eV": {"HSE06": -18837.991}, "of_which_Kumagai_Oba_correction_eV": 1.405, "nearest_atoms": ["Zr 1.22 -0.70 1.13", "Hf -1.22 0.70 -1.13", "O 2.18 -2.26 1.80", "O -2.03 2.32 -0.35", "O 2.01 0.97 1.82", "O -2.22 -0.83 -0.36", "O -0.66 -0.77 1.76", "O 0.63 0.66 -0.40", "O -2.71 0.65 -2.60", "O -0.50 2.02 -2.61", "O -0.42 -0.59 -2.61", "O 2.69 -0.75 -0.44", "O 0.38 -1.94 -0.43"], "next_state_found": {"method": "HSE06", "higher_by_eV": {"HSE06": 0.23}, "net_spin_μB": 0, "structure": "One Zr lies on a 6-fold site of Al, with 6 O at 1.93 to 2.19 Å. One Hf lies on a 6-fold site of Al, with 6 O at 1.94 to 2.16 Å. Those two atoms are 3.08 Å apart."}}, {"method": "HSE06", "charge": 1, "stable_for_fermi_levels_eV": [5.11, 5.84], "net_spin_μB": 1, "structure": "One Hf lies on a 6-fold site of Al, with 6 O at 2.01 to 2.14 Å. One Zr lies on a 6-fold site of Al, with 6 O at 2.02 to 2.18 Å. Those two atoms are 2.76 Å apart. Its largest moments, in μB, are 0.44 on Zr and 0.24 on Hf.", "energy_eV": {"HSE06": -18832.883}, "of_which_Kumagai_Oba_correction_eV": 0.536, "nearest_atoms": ["Hf 0.00 0.00 1.38", "Zr 0.00 0.00 -1.38", "O -0.80 1.63 2.23", "O 1.81 -0.12 2.23", "O -1.01 -1.51 2.23", "O -1.03 1.54 -2.18", "O 1.85 0.12 -2.18", "O -0.82 -1.66 -2.18", "O 0.83 -1.44 0.03", "O -1.66 0.00 0.03", "O 0.83 1.44 0.03"], "next_state_found": {"method": "HSE06", "higher_by_eV": {"HSE06": 0.06}, "net_spin_μB": 1, "structure": "One Zr lies on a 6-fold site of Al, with 6 O at 1.98 to 2.15 Å. One Hf lies on a 6-fold site of Al, with 6 O at 1.98 to 2.13 Å. Those two atoms are 2.81 Å apart. Its largest moments, in μB, are 0.44 on Zr and 0.25 on Hf."}}, {"method": "HSE06", "charge": 0, "stable_for_fermi_levels_eV": [5.84, 6.77], "net_spin_μB": 0, "structure": "One Hf lies on a 6-fold site of Al, with 6 O at 2.06 to 2.14 Å and 1 Zr at 2.59 Å. One Zr lies on a 6-fold site of Al, with 6 O at 2.07 to 2.18 Å and 1 Hf at 2.59 Å. Those two atoms are 2.59 Å apart.", "energy_eV": {"HSE06": -18827.043}, "of_which_Kumagai_Oba_correction_eV": 0, "nearest_atoms": ["Hf 0.00 0.00 1.30", "Zr 0.00 0.00 -1.30", "O -0.80 1.66 2.21", "O 1.84 -0.13 2.21", "O -1.03 -1.53 2.21", "O -0.82 -1.68 -2.19", "O 1.87 0.13 -2.19", "O -1.05 1.55 -2.19", "O 0.86 -1.50 0.03", "O -1.73 0.01 0.03", "O 0.87 1.49 0.03"], "next_state_found": {"method": "HSE06", "higher_by_eV": {"HSE06": 0.47}, "net_spin_μB": 2, "structure": "One Hf lies on a 6-fold site of Al, with 6 O at 2.02 to 2.14 Å. One Zr lies on a 6-fold site of Al, with 6 O at 2.06 to 2.22 Å and 1 Hf at 2.67 Å. Those two atoms are 2.67 Å apart. Its largest moments, in μB, are 0.95 on Zr, 0.41 on Hf, 0.11 on O and 0.10 on O."}}, {"method": "HSE06", "charge": -1, "stable_for_fermi_levels_eV": [6.77, 7.8], "net_spin_μB": 1, "structure": "One Hf lies on a 6-fold site of Al, with 6 O at 2.06 to 2.21 Å and 1 Zr at 2.56 Å. One Zr lies on a 6-fold site of Al, with 6 O at 2.08 to 2.23 Å and 1 Hf at 2.56 Å. Those two atoms are 2.56 Å apart. Its largest moments, in μB, are 0.37 on Zr and 0.27 on Hf.", "energy_eV": {"HSE06": -18820.273}, "of_which_Kumagai_Oba_correction_eV": -0.171, "nearest_atoms": ["Hf 0.02 -1.26 0.22", "Zr -0.02 1.26 -0.22", "O 1.85 -1.49 1.12", "O -0.88 0.18 1.41", "O -1.89 1.47 -1.11", "O 0.89 -0.25 -1.39", "O -1.56 -1.48 -1.19", "O -1.06 -2.86 1.17", "O 1.56 1.47 1.23", "O 1.08 2.87 -1.15", "O 0.82 -2.74 -1.20", "O -0.83 2.72 1.24"], "next_state_found": {"method": "HSE06", "higher_by_eV": {"HSE06": 0.56}, "net_spin_μB": 3, "structure": "One Hf lies on a 6-fold site of Al, with 6 O at 2.04 to 2.19 Å and 1 Zr at 2.62 Å. One Zr lies on a 6-fold site of Al, with 6 O at 2.13 to 2.21 Å, 1 Hf at 2.62 Å and 1 Al at 2.72 Å. Those two atoms are 2.62 Å apart. Its largest moments, in μB, are 1.32 on Zr, 0.70 on Hf, 0.15 on O, 0.14 on O, 0.10 on O and 0.10 on O."}}, {"method": "HSE06", "charge": -2, "stable_for_fermi_levels_eV": [7.8, 8.03], "net_spin_μB": 0, "structure": "One Hf lies on a 6-fold site of Al, with 6 O at 2.08 to 2.24 Å and 1 Zr at 2.51 Å. One Zr lies on a 6-fold site of Al, with 6 O at 2.13 to 2.25 Å, 1 Hf at 2.51 Å and 1 Al at 2.69 Å. Those two atoms are 2.51 Å apart.", "energy_eV": {"HSE06": -18812.474}, "of_which_Kumagai_Oba_correction_eV": -0.019, "nearest_atoms": ["Hf -0.01 -1.24 0.19", "Zr 0.01 1.24 -0.19", "O 1.81 -1.69 1.09", "O -1.02 0.18 1.35", "O 0.75 -0.27 -1.50", "O 1.50 1.74 1.29", "O -1.92 1.44 -1.14", "O -1.63 -1.47 -1.23", "O 1.00 2.88 -1.22", "O -1.13 -2.87 1.11", "O 0.73 -2.78 -1.25", "O -0.94 2.72 1.21"], "next_state_found": {"method": "HSE06", "higher_by_eV": {"HSE06": 0.13}, "net_spin_μB": 0, "structure": "One Hf lies on a 6-fold site of Al, with 6 O at 2.08 to 2.25 Å and 1 Zr at 2.48 Å. One Zr lies on a 6-fold site of Al, with 6 O at 2.13 to 2.26 Å, 1 Hf at 2.48 Å and 1 Al at 2.72 Å. Those two atoms are 2.48 Å apart."}}, {"method": "HSE06", "charge": -3, "stable_for_fermi_levels_eV": [8.03, 8.11], "net_spin_μB": 1, "structure": "One Hf lies 0.34 Å from a 6-fold site of Al, with 6 O at 2.00 to 2.35 Å. One Zr lies 0.37 Å from a 6-fold site of Al, with 6 O at 2.16 to 2.30 Å, 3 Al at 2.56 to 2.80 Å and 1 Hf at 2.79 Å. Those two atoms are 2.79 Å apart. Of the host's other atoms, these have drawn apart: Al–O from 1.97 to 2.60 Å, Al–O from 1.97 to 2.78 Å and Al–O from 1.97 to 2.73 Å. Its largest moments, in μB, are 0.58 on Zr.", "energy_eV": {"HSE06": -18804.449}, "of_which_Kumagai_Oba_correction_eV": 0.449, "nearest_atoms": ["Hf 0.01 -1.12 -0.84", "Zr -0.01 1.12 0.84", "O -1.48 0.15 -0.46", "O 1.95 -1.54 -0.19", "O -1.02 -2.86 -0.14", "O 1.28 -0.04 2.13", "O 0.76 -0.07 -2.58", "O 1.95 1.52 0.02", "O -0.78 2.80 -0.34", "O -1.90 1.18 2.01", "O -1.50 -1.44 -2.47", "O 0.80 2.94 1.99", "O 0.81 -2.66 -2.41", "Al 0.01 1.44 -1.70", "Al -0.04 -1.25 2.01"], "next_state_found": {"method": "HSE06", "higher_by_eV": {"HSE06": 0.17}, "net_spin_μB": 1, "structure": "One Hf lies on a 6-fold site of Al, with 6 O at 1.97 to 2.21 Å. One Zr lies on a 6-fold site of Al, with 6 O at 2.09 to 2.29 Å, 1 Al at 2.57 Å and 1 Hf at 2.57 Å. Those two atoms are 2.57 Å apart. Of the host's other atoms, these have drawn together: Al–Al from 3.85 to 2.59 Å. Of the host's other atoms, these have drawn apart: O–Al from 1.97 to 2.75 Å, Al–O from 1.97 to 2.87 Å and Al–O from 1.97 to 2.98 Å. Its largest moments, in μB, are 0.47 on Zr and 0.20 on Hf."}}, {"method": "HSE06", "charge": -4, "stable_for_fermi_levels_eV": null, "net_spin_μB": 0, "structure": "One Hf lies 0.40 Å from a 6-fold site of Al, with 6 O at 1.99 to 2.29 Å. One Zr lies 0.43 Å from a 6-fold site of Al, with 6 O at 2.00 to 2.33 Å and 2 Al at 2.46 to 2.58 Å. Those two atoms are 2.85 Å apart. Of the host's other atoms, these have drawn together: Al–Al from 3.85 to 2.61 Å. Of the host's other atoms, these have drawn apart: O–Al from 1.97 to 2.65 Å, O–Al from 1.97 to 2.86 Å, O–Al from 1.97 to 2.94 Å, Al–O from 1.97 to 2.82 Å and Al–O from 1.97 to 2.90 Å.", "energy_eV": {"HSE06": -18796.22}, "of_which_Kumagai_Oba_correction_eV": 1.191}], "search": {"charges_tried": [-6, -5, -4, -3, -2, -1, 0, 1, 2], "r2SCAN_relaxations_in_the_small_cell": 472, "r2SCAN_relaxations_in_the_main_cell": 69, "HSE06_relaxations": 31}, "host_crystal": {"lattice": "relaxed in r²SCAN", "primitive_cell_Å": ["-4.7587 0.0000 0.0000", "2.3794 -4.1212 0.0000", "-2.3794 1.3737 4.3315"], "atoms_Å": ["Al -4.7587 0.0000 1.9243", "Al 0.0000 -2.7474 2.4072", "Al -2.3794 -1.3737 0.2415", "Al -2.3794 -1.3737 4.0901", "O -3.3008 0.0000 3.2487", "O -1.4579 -2.7474 1.0829", "O -3.1083 -2.8586 3.2487", "O -1.6504 0.1112 1.0829", "O -0.7289 -1.2626 3.2487", "O -4.0298 -1.4849 1.0829"], "static_permittivity_in_r2SCAN_xx_yy_zz": [9.3, 9.3, 11.3], "supercells": {"small": {"atoms": 80, "nearest_image_Å": 9.5}, "main": {"atoms": 190, "nearest_image_Å": 12.7, "matrix": [[-2, -3, -1], [0, 2, -1], [3, 0, -1]], "k_point": [0.23, -0.23, -0.25]}, "large": {"atoms": 380, "nearest_image_Å": 16.1}}}, "notes_on_the_results": {"notes_with_values_in_HSE06_unless_they_name_another_method": ["Hf_Al–Zr_Al(-3) has more electrons than such parts usually hold, near the conduction band, so some may be the host's own.", "Hf_Al(-2) has more electrons than such parts usually hold, near the conduction band, so some may be the host's own.", "Hf_Al(-3) has a state in which atoms of the host have left their sites to take the further electrons, which isn't counted. It would lie under the more positive charges for a Fermi level above 7.97 eV.", "Zr_Al(-3) has a state in which atoms of the host have left their sites to take the further electrons, which isn't counted. It would lie under the more positive charges for a Fermi level above 8.06 eV.", "Zr_Al(-2) has a state in which atoms of the host have left their sites to take the further electrons, which isn't counted. It would lie under the more positive charges for a Fermi level above 8.03 eV."]}, "run_times": ["search of many r²SCAN relaxations, four at a time, in the small cell, 13 runs (80 atoms): 498 to 1,127 s each on 16 vCPUs (AMD EPYC).", "r²SCAN relaxation, in the main cell, 71 runs: 32 to 332 s each on 8 vCPUs (AMD EPYC, Intel Xeon).", "HSE06 band edges, in the primitive cell (10 atoms): 9 s on 32 vCPUs (AMD EPYC).", "r²SCAN band edges, in the primitive cell, 2 runs (10 atoms): 8 to 29 s each on 32 vCPUs (AMD EPYC).", "HSE06 relaxation, in the main cell, 32 runs: 5 to 27 s each on one H100.", "r²SCAN relaxation, in the large cell: 32 s on 32 vCPUs (AMD EPYC).", "r²SCAN relaxation, in the large cell, 7 runs: 6 to 9 s each on one H100.", "PBE0 relaxation, in the main cell, 8 runs: 5 to 8 s each on one H100.", "PBE0 band edges, in the primitive cell (10 atoms): 10 s on 32 vCPUs (AMD EPYC)."]}